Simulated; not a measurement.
{"formula": "Ba2Au4In2Ga", "space_group": "I4/mmm", "property": "relaxed structure and formation energy", "method": {"name": "r²SCAN", "program": "our DFT code", "known_error": "On alloys and other crystals with few anions or none in our tests, it missed measured formation enthalpies by 0.05 eV per atom and volumes by 1.5% on average. Its competing phases and elements may have used any of our builds. Put on one zero, their energies agreed within 0.13 meV per atom in nine of ten, but about one magnetic run in fifty ended in another state."}, "notes": ["A learned potential took the relaxation's first steps, and DFT finished it. No distortion of lower symmetry was looked for, except any that an order of spins or orbitals brings, so the crystal may be unstable against one.", "The values with spin–orbit coupling rest on a further run, with no atom moved. All the others leave it out. In our tests on six compounds, our DFT code and VASP differed by 0.01 eV per atom on average in the coupling's effect on the formation energy.", "The hull is built from a list of measured and predicted phases of these elements, in the same method. Most of those were relaxed by a learned potential and then loosely by DFT, which in a few left the potential's cell as it was.", "In our tests the cohesive energies of 22 transition metals missed by 0.4 eV per atom on average, and a compound carries its elements' errors in proportion.", "The states at the Fermi level are averaged over about 0.1 eV.", "The formation energy is relative to bcc Ba, fcc Au, tetragonal In and α-Ga.", "Our list of phases has no other structure of this formula, so none was compared."], "structure": {"cell": {"a": 7.184, "c": 9.089}, "sites": [["Ba", "4d", 0, 0.5, 0.25], ["Au", "8h", 0.2555, 0.2555, 0], ["In", "4e", 0, 0, 0.3306], ["Ga", "2a", 0, 0, 0]], "relaxed_in": "r²SCAN", "before_relaxation": {"source": "a calculated one from the Alexandria database", "space_group": "I4/mmm", "cell": {"a": 7.25, "c": 9.254}, "sites": [["Ba", "4d", 0, 0.5, 0.25], ["Au", "8h", 0.2558, 0.2558, 0], ["In", "4e", 0, 0, 0.3295], ["Ga", "2a", 0, 0, 0]]}}, "values": {"formation_energy_eV_per_atom": -0.554, "energy_above_hull_meV_per_atom": 122, "cohesive_energy_eV_per_atom": 3.38, "band_gap_eV": 0.0, "states_at_fermi_level_per_eV_per_atom": 0.43, "unenhanced_sommerfeld_coefficient_mJ_per_K2_per_mol_of_atoms": 1.02, "density_g_per_cm3": 9.64, "volume_Å3_per_atom": 26.06, "magnetic_order": "none", "formation_energy_with_spin_orbit_eV_per_atom": -0.543, "band_gap_with_spin_orbit_eV": 0.0, "states_at_fermi_level_with_spin_orbit_per_eV_per_atom": 0.44, "dimensions_of_bonding": 3, "is_polar": false, "nearest_neighbours_Å": {"Au–Ga": 2.6, "Au–In": 2.92, "Ba–Au": 3.41}, "neighbours": {"Ba": "8 Au at 3.41 Å and 4 In at 3.67 Å [distorted cuboctahedron]", "Au": "1 Ga at 2.60 Å, 2 In at 2.92 Å and 4 Ba at 3.41 Å", "In": "4 Au at 2.92 Å, 1 Ga at 3.01 Å, 1 In at 3.08 Å and 4 Ba at 3.67 Å", "Ga": "4 Au at 2.60 Å and 2 In at 3.01 Å"}, "shortest_distances_of_other_pairs_Å": {"Au–Au": 3.51}, "lowest_mixture_of_other_formulas": [{"formula": "BaAu2In2", "space_group": "Pnma", "share_of_atoms": 0.556, "formation_energy_eV_per_atom": -0.658, "structure_is_from": "the Materials Project"}, {"formula": "BaAu2Ga2", "space_group": "P4/nmm", "share_of_atoms": 0.278, "formation_energy_eV_per_atom": -0.625, "structure_is_by_analogy": true}, {"formula": "BaAu2", "space_group": "P6/mmm", "share_of_atoms": 0.167, "formation_energy_eV_per_atom": -0.816, "structure_is_from": "the Materials Project"}], "energy_above_that_mixture_meV_per_atom": 122}, "notes_on_the_results": {"notes": ["No lower state came from starting with parallel spins."]}, "run_times": {"relaxation_and_ground_state": ["The learned potential PET-MAD, first guess at the structure, which DFT may not use (9 atoms): 17 s on 4 vCPUs (AMD EPYC).", "Our DFT code, r²SCAN single point, 5 runs (9 atoms): from 11 s (5×5×5 k-mesh, light settings) to 27 s (384 k-points) on 4 vCPUs (Intel Xeon), summing to 95 s.", "Our DFT code, r²SCAN relaxation (9 atoms, 192 k-points, 5 steps): 12 s on 16 vCPUs (Intel Xeon).", "Our DFT code, r²SCAN single point with band energies (9 atoms, 192 k-points, bands at 106 k-points): 8 s on 16 vCPUs (AMD EPYC).", "Our DFT code, r²SCAN single point with density of states (9 atoms, 5×5×5 k-mesh, 10×10×10 k-mesh for the density of states): 35 s on 4 vCPUs (Intel Xeon).", "Our DFT code, r²SCAN+SOC single point with density of states (9 atoms, 5×5×5 k-mesh, 10×10×10 k-mesh for the density of states): 54 s on 16 vCPUs (Intel Xeon).", "Together these used 30 vCPU-minutes."]}}